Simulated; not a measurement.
{"formula": "Mn3Ta2S8", "space_group": "Pbam", "property": "electric field gradients and quadrupole couplings", "method": {"name": "r²SCAN", "program": "dft", "known_error": "In our tests on 74 crystals, none a known magnet or with a U, 83 quadrupole couplings lay typically 10% from the measured ones, but small ones can be far off, and in four salts with nearly degenerate d orbitals Fe's Mössbauer splittings were mostly 1.6 to 3 times too large."}, "notes": ["The gradients are for atoms at rest. Vzz is the tensor's principal value of largest size. A coupling is the size of eQVzz/h, for the isotope's tabulated quadrupole moment Q (Stone, IAEA, INDC(NDS)-0833, 2021). A site's number counts its element's sites in the structure's order.", "Spin–orbit coupling is left out, which can move the gradients at and beside Ta. In our tests it moved some heavy elements' by next to nothing, and Bi's in Bi₂Se₃ by over half.", "The gradients are those of the magnetic state, whose order, uneven filling of the orbitals or slight distortion can give a site a gradient or an asymmetry that the structure's symmetry forbids. Where it makes a site's atoms differ, the largest is given. An NQR line leaves out the hyperfine field of that order, which would split it.", "The remaining notes are on the crystal's structure and ground state.", "Without a U, r²SCAN can turn an insulating sulfide or selenide with moments into a metal, as r²SCAN did GaV₄S₈ in our tests, though most such metals had no gap in HSE06 either.", "r²SCAN can give a metal moments that are too large, or that the real one lacks, and can choose the wrong order."], "caution": "Some of these results are doubtful; see the notes after them.", "values": {"sites": {"Mn1": {"Vzz_1e21_V_per_m2": -3.06, "asymmetry": 0.05, "Vzz_axis": "at 16° to its shortest bond (to S)", "isotope": "55Mn", "quadrupole_coupling_size_MHz": 24.4, "highest_NQR_line_MHz": 7.31}, "Mn2": {"Vzz_1e21_V_per_m2": 0.52, "asymmetry": 0.13, "Vzz_axis": "at 47° to its shortest bond (to S)", "isotope": "55Mn", "quadrupole_coupling_size_MHz": 4.17, "highest_NQR_line_MHz": 1.25}, "Ta": {"Vzz_1e21_V_per_m2": -12.5, "asymmetry": 0.09, "isotope": "181Ta", "quadrupole_coupling_size_MHz": 956, "highest_NQR_line_MHz": 205}, "S1": {"Vzz_1e21_V_per_m2": 1.95, "asymmetry": 0.71, "isotope": "33S", "quadrupole_coupling_size_MHz": 3.27, "highest_NQR_line_MHz": 1.77}, "S2": {"Vzz_1e21_V_per_m2": 3.54, "asymmetry": 0.87, "isotope": "33S", "quadrupole_coupling_size_MHz": 5.93, "highest_NQR_line_MHz": 3.32}, "S3": {"Vzz_1e21_V_per_m2": 2.98, "asymmetry": 0.66, "isotope": "33S", "quadrupole_coupling_size_MHz": 4.99, "highest_NQR_line_MHz": 2.67}, "S4": {"Vzz_1e21_V_per_m2": 2.77, "asymmetry": 0.76, "isotope": "33S", "quadrupole_coupling_size_MHz": 4.64, "highest_NQR_line_MHz": 2.53}}}, "structure": {"cell": {"a": 10.694, "b": 14.803, "c": 3.337}, "sites": [["Mn", "2a", 0, 0, 0], ["Mn", "4g", 0.1431, 0.2714, 0], ["Ta", "4h", 0.1875, 0.8794, 0.5], ["S", "4g", 0.0207, 0.8451, 0], ["S", "4g", 0.2134, 1.0009, 0], ["S", "4h", 0.0814, 0.3704, 0.5], ["S", "4h", 0.2283, 0.715, 0.5]], "relaxed_in": "r²SCAN", "starting_structure": "a guess, made by putting other elements into another crystal's structure, and relaxing or resizing it with learned potentials"}, "ground_state": {"method": "r²SCAN", "program": "dft", "energy_above_hull_meV_per_atom": 67, "magnetic_order": "ferromagnetic"}, "notes_on_the_results": {"notes": ["By Löwdin's projections, Mn1's d orbitals hold 5.58 electrons, and dxy + dx²−y² − (dxz + dyz)/2 − dz² is +0.11, with z along the axis of Vzz; Mn2's d orbitals hold 5.48 electrons, and dxy + dx²−y² − (dxz + dyz)/2 − dz² is +0.10, with z along the axis of Vzz. These counts move charge from anions to cations, so they compare only between sites with like neighbours, and to about 0.03 electron. A positive imbalance makes Vzz more positive, but uneven p orbitals, which aren't counted, often outweigh it.", "At Ta, S1, S2, S3 and S4, a coarser mesh of k-points may change the gradient by up to a quarter, or by 0.04 × 10²¹ V/m² where it is small.", "Where the asymmetry is near 1, Vzz's sign and axis say little."]}, "run_times": {"this_property": ["r²SCAN single point with electric field gradients, 2 runs (26 atoms, spin-polarised): 71 s (108 k-points) and 83 s (192 k-points) on 16 vCPUs (AMD EPYC).", "r²SCAN single point (26 atoms, 192 k-points, spin-polarised): 1.8 min on 16 vCPUs (AMD EPYC).", "Together these used 70 vCPU-minutes."]}}